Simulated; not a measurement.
{"formula": "CICl2F3", "space_group": "Cmce", "property": "electric field gradients and quadrupole couplings", "method": {"name": "r²SCAN+rVV10", "program": "dft", "known_error": "In our tests on 74 crystals, 83 quadrupole couplings of various elements lay typically 10% from the measured ones, and within 25% four times in five, though small ones can be far off."}, "notes": ["The gradients are for atoms at rest. Vzz is the tensor's principal value of largest size. A coupling is the size of eQVzz/h, for the isotope's tabulated quadrupole moment Q (Stone, IAEA, INDC(NDS)-0833, 2021). A site's number counts its element's sites in the structure's order.", "Spin–orbit coupling is left out, which can move the gradients at and beside I. In our tests it moved some heavy elements' by next to nothing, and Bi's in Bi₂Se₃ by over half.", "The remaining notes are on the crystal's structure and ground state.", "In a crystal of molecules, the gap in r²SCAN+rVV10 was typically 35 to 45% narrower than by G₀W₀ in our tests."], "structure": {"cell": {"a": 6.784, "b": 8.006, "c": 20.997}, "sites": [["C", "8f", 0, 0.2033, 0.0654], ["I", "8f", 0, 0.1406, 0.1698], ["Cl", "8f", 0, 0.0536, 0.6932], ["Cl", "8f", 0, 0.1502, 0.8704], ["F", "8f", 0, 0.1345, 0.5569], ["F", "16g", 0.1591, 0.1363, 0.0402]], "relaxed_in": "r²SCAN+rVV10", "starting_structure": "a measured one from the Crystallography Open Database"}, "values": {"sites": {"C": {"Vzz_1e21_V_per_m2": -1.75, "asymmetry": 0.01}, "I": {"Vzz_1e21_V_per_m2": -148, "asymmetry": 0.52, "isotope": "127I", "quadrupole_coupling_size_MHz": 2459, "highest_NQR_line_MHz": 704}, "Cl1": {"Vzz_1e21_V_per_m2": 24.7, "asymmetry": 0.21, "Vzz_axis": "towards a neighbouring I", "isotope": "35Cl", "quadrupole_coupling_size_MHz": 48.8, "highest_NQR_line_MHz": 24.6}, "Cl2": {"Vzz_1e21_V_per_m2": 27.1, "asymmetry": 0.09, "Vzz_axis": "towards a neighbouring I", "isotope": "35Cl", "quadrupole_coupling_size_MHz": 53.6, "highest_NQR_line_MHz": 26.8}, "F1": {"Vzz_1e21_V_per_m2": 27.6, "asymmetry": 0.09}, "F2": {"Vzz_1e21_V_per_m2": 27.9, "asymmetry": 0.08}}}, "ground_state": {"method": "r²SCAN+rVV10", "program": "dft", "energy_above_hull_meV_per_atom": 149, "magnetic_order": "none"}, "notes_on_the_results": {"notes": ["By Löwdin's projections, Cl1's p orbital along the axis of Vzz holds 1.52 electrons, and the two across it 1.96 each on average; Cl2's p orbital along the axis of Vzz holds 1.49 electrons, and the two across it 1.97 each on average. These counts move charge from anions to cations, so they compare only between sites with like neighbours, and to about 0.03 electron. In our tests such counts followed large changes of a gradient, but not always those of about 10%."]}, "run_times": {"this_property": ["r²SCAN+rVV10 single point with electric field gradients (28 atoms, 72 k-points): 9 s on 16 vCPUs (AMD EPYC).", "r²SCAN+rVV10 single point (28 atoms, 72 k-points): 35 s on 16 vCPUs (Intel Xeon).", "Together these used 12 vCPU-minutes."]}}